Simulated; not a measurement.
{"material": "HfZn₂ on β-Ga₂O₃(001)", "family": "contacts to zinc oxide and gallium oxide", "design": {"semiconductor": "beta-Ga2O3", "face": "(001)", "contact": "HfZn2"}, "name": "HfZn₂ on β-Ga₂O₃(001)", "semiconductor": "beta-Ga2O3", "semiconductor_face": "(001)", "contact": "HfZn2", "contact_structure": "relaxed from COD 7221109", "contact_space_group": "Fd-3m", "spin": "none, so any magnetic order is left out", "terminating_element": null, "segregated_element": null, "method": "Periodic cells of alternating semiconductor and contact, each with two interfaces and its own orientation of the contact, which takes the strain. The learned potential PET-MAD chose each cell's endings and arrangement. The DFT code then relaxed all but the semiconductor's middle in r²SCAN (PAW, 480 eV). A barrier joins r²SCAN's Fermi level to the bulk's HSE06 band edges through the electrostatic potential in that middle. It and the interface energy are means of the cell's two interfaces. The interface energy is against the bulk semiconductor and the strained contact, whose strain energy is the learned potential's, at the chemical potentials given, which are in the middle of any range that is left free, and against the pure element for any added atoms. That with no reservoir has each cell at the potentials that favour it least, of those that the two crystals allow. A relaxation has settled once its forces are under 0.12 eV/Å and the next step promises under 0.03 eV, or once they are under 0.35 eV/Å and two steps have gained under 0.03 eV.", "check_against_measurements": {"summary": "This method failed its comparison with measurements on such contacts. Against published electron barriers of 28 contacts on ZnO and β-Ga₂O₃, it was 0.57 eV off (root mean square), and 0.28 eV too low on average. The difference between two contacts was 0.75 eV off, which is worse than the 0.25 eV of predicting none, as it makes barriers vary with the metal far more than measured ones do. Compounds and interface energies are unchecked. That comparison came before the search was made to favour stoichiometric faces, and a rerun of most of its cases was still worse than predicting none. The calculated gaps of ZnO and β-Ga₂O₃ are only 2.50 and 4.19 eV, against a measured 3.35 (as quoted in Allen's thesis, University of Canterbury, 2008) and 4.88 (as quoted by Mock et al., Physical Review B 96, 245205, 2017), so hole barriers are probably too low. So these values are this method's, and aren't known to be a real contact's.", "properties": {}}, "notes": ["every interface is clean and at 0 K; the search lets the outer 3 to 4 Å of each crystal mix, which for a reactive metal can take up most or all of the contact, as that may be only 11 Å thick", "the search is short and can miss the lowest arrangement, and the barriers have no image lowering or band bending", "the k-mesh is shifted to leave out the zone's centre, so states at a band's very edge aren't sampled; a negative barrier means that the Fermi level lies in the band, and its size is rough", "in choosing the cells, any more or less O than a stoichiometric face has was priced at whichever end of the semiconductor's range of chemical potentials favours it least"], "caution": "Some of these results are doubtful; see the notes after them.", "electron_barrier_eV": 0.01, "hole_barrier_eV": 4.18, "hse06_band_gap_eV": 4.19, "interface_energy_J_per_m2": -1.69, "interface_energy_with_no_reservoir_J_per_m2": 0.1, "values_are": "means over the cells", "cells_without_a_result": 0, "barrier_standard_error_eV": 0.27, "barrier_standard_error_is": "from the 0.27 eV by which such a contact's cells usually scatter", "chemical_potentials_against_the_elements_eV": {"Ga": -2.61, "O": -1.74, "Hf": -0.38, "Zn": -0.19}, "cells": [{"contact_face": "(110)", "contact_strains_percent": [5.2, -5.6], "area_angstrom2": 74.5, "formula": "Ga64Hf24O105Zn43", "electron_barrier_eV": 0.01, "hole_barrier_eV": 4.18, "interface_energy_J_per_m2": -1.69, "rough_electron_barriers_at_the_semiconductors_upper_and_lower_faces_from_the_field_in_its_middle_eV": [0.08, -0.07], "k_mesh": [4, 4, 1], "largest_force_eV_per_angstrom": 0.097, "relaxation_settled": true, "thickest_mixed_layer_angstrom": 0.9, "contact_atoms": 67, "contact_atoms_over_3.6_angstrom_from_the_semiconductors": 39, "structure_from_the_learned_potential": {"lattice_angstrom": [[4.557, 6.128, 0.0], [-7.596, 6.128, 0.0], [2.094, -4.872, 38.612]], "species": ["Hf", "Zn", "Hf", "Zn", "Hf", "Zn", "Hf", "Zn", "Zn", "Zn", "Zn", "Zn", "O", "Zn", "Zn", "Hf", "Hf", "Zn", "Hf", "Hf", "O", "O", "O", "O", "O", "O", "O", "O", "Ga", "Ga", "Ga", "O", "Ga", "O", "O", "O", "Ga", "Ga", "Ga", "Ga", "O", "O", "O", "O", "O", "O", "O", "O", "Ga", "Ga", "Ga", "Ga", "O", "O", "O", "O", "Ga", "Ga", "Ga", "Ga", "O", "O", "O", "O", "O", "O", "O", "O", "Ga", "Ga", "Ga", "Ga", "O", "O", "O", "O", "Ga", "Ga", "Ga", "Ga", "O", "O", "O", "O", "O", "O", "O", "O", "Ga", "Ga", "Ga", "Ga", "O", "O", "O", "O", "Ga", "Ga", "Ga", "Ga", "O", "O", "O", "O", "O", "O", "O", "O", "Ga", "Ga", "Ga", "Ga", "O", "O", "O", "O", "Ga", "Ga", "Ga", "Ga", "O", "O", "O", "O", "O", "O", "O", "O", "Ga", "Ga", "Ga", "Ga", "O", "O", "O", "O", "Ga", "Ga", "Ga", "Ga", "O", "O", "O", "O", "O", "O", "O", "O", "Ga", "Ga", "Ga", "Ga", "O", "O", "O", "O", "Ga", "Ga", "Ga", "Ga", "O", "O", "O", "O", "O", "O", "O", "O", "Ga", "Ga", "Ga", "Ga", "Ga", "O", "O", "Ga", "O", "Ga", "O", "Ga", "O", "O", "O", "O", "O", "O", "O", "Hf", "Hf", "Hf", "Hf", "O", "Zn", "Zn", "Zn", "Zn", "Zn", "Zn", "Zn", "Zn", "Hf", "Zn", "Zn", "Hf", "Hf", "Zn", "Hf", "Zn", "Zn", "Zn", "Zn", "Zn", "Zn", "Zn", "Zn", "Zn", "Hf", "Hf", "Hf", "Hf", "Zn", "Zn", "Zn", "Zn", "Zn", "Zn", "Zn", "Zn", "Hf", "Hf", "Hf", "Hf", "Zn", "Zn", "Zn", "Zn"], "cartesian_positions_angstrom": [[-4.018, 3.407, -15.615], [-3.949, 9.659, -15.488], [-0.97, 3.496, -15.5], [-0.179, 6.509, -15.506], [-0.206, 0.268, -15.339], [1.716, 4.967, -15.341], [-4.719, 6.562, -15.294], [-2.05, 8.116, -15.323], [1.33, 2.711, -14.256], [-2.227, 5.823, -14.25], [-1.76, 10.383, -14.185], [1.844, 7.253, -14.159], [-4.938, 7.423, -13.346], [-0.702, 1.877, -13.172], [-2.819, 3.714, -13.166], [-0.317, 7.946, -12.794], [-0.122, 4.88, -12.671], [-6.44, 6.285, -12.651], [3.182, 5.113, -12.508], [-3.276, 7.679, -12.386], [0.132, 9.654, -11.891], [-3.291, 9.677, -11.808], [1.532, 4.107, -11.77], [-1.474, 3.885, -11.658], [-0.145, 6.453, -11.188], [-3.107, 6.42, -10.826], [3.065, 6.119, -10.75], [-6.096, 6.118, -10.728], [0.028, 9.466, -10.083], [1.489, 3.299, -10.086], [-1.534, 3.239, -9.96], [-1.533, 8.475, -9.97], [-3.071, 9.458, -9.941], [0.005, 2.261, -9.948], [-4.603, 8.424, -9.912], [1.512, 8.377, -9.868], [-1.558, 6.56, -9.615], [0.044, 0.382, -9.554], [-4.612, 6.508, -9.556], [1.57, 6.53, -9.522], [1.451, 4.696, -8.889], [-1.52, 4.72, -8.881], [-4.518, 4.675, -8.849], [-3.056, 10.816, -8.771], [-0.016, 6.746, -8.252], [-3.041, 6.751, -8.177], [3.042, 6.727, -8.146], [-6.072, 6.722, -8.126], [-0.012, 4.866, -7.423], [-3.033, 4.875, -7.404], [-1.515, 10.992, -7.361], [3.041, 4.872, -7.358], [-0.008, 2.934, -7.214], [-1.522, 9.06, -7.208], [-4.561, 9.073, -7.192], [-3.03, 2.937, -7.189], [0.001, 8.068, -6.843], [-3.043, 8.065, -6.814], [-6.081, 8.079, -6.81], [-1.519, 1.942, -6.801], [-3.035, 11.357, -6.257], [-4.547, 5.212, -6.276], [1.502, 5.218, -6.288], [-1.513, 5.22, -6.287], [-0.0, 7.613, -5.082], [-1.518, 1.475, -5.056], [-3.04, 7.612, -5.062], [-6.079, 7.618, -5.06], [-3.038, 10.878, -4.484], [-4.557, 4.751, -4.484], [1.519, 4.751, -4.484], [-1.519, 4.751, -4.484], [0.0, 3.757, -4.196], [-4.557, 9.885, -4.196], [-3.038, 3.757, -4.196], [-1.519, 9.885, -4.196], [0.0, 1.848, -3.866], [-4.557, 7.976, -3.866], [1.519, 7.976, -3.866], [-1.519, 7.976, -3.866], [-3.038, 12.213, -3.178], [-4.557, 6.085, -3.178], [1.519, 6.085, -3.178], [-1.519, 6.085, -3.178], [0.0, 8.141, -2.462], [-1.519, 2.013, -2.462], [-3.038, 8.141, -2.462], [-6.076, 8.141, -2.462], [0.0, 6.251, -1.775], [3.038, 6.251, -1.775], [-3.038, 6.251, -1.775], [-6.076, 6.251, -1.775], [0.0, 4.341, -1.445], [3.038, 4.341, -1.445], [-3.038, 4.341, -1.445], [-1.519, 10.469, -1.445], [0.0, 9.476, -1.156], [-1.519, 3.348, -1.156], [-3.038, 9.476, -1.156], [1.519, 3.348, -1.156], [0.0, 0.476, -0.616], [-4.557, 6.604, -0.616], [1.519, 6.604, -0.616], [-1.519, 6.604, -0.616], [0.0, 9.008, 0.616], [-1.519, 2.88, 0.616], [-3.038, 9.008, 0.616], [1.519, 2.88, 0.616], [0.0, 0.008, 1.156], [-4.557, 6.136, 1.156], [1.519, 6.136, 1.156], [-1.519, 6.136, 1.156], [0.0, 5.143, 1.445], [3.038, 5.143, 1.445], [-3.038, 5.143, 1.445], [-6.076, 5.143, 1.445], [0.0, 3.233, 1.775], [-4.557, 9.361, 1.775], [-3.038, 3.233, 1.775], [-1.519, 9.361, 1.775], [0.0, 1.343, 2.462], [-4.557, 7.471, 2.462], [1.519, 7.471, 2.462], [-1.519, 7.471, 2.462], [0.0, 9.527, 3.178], [-1.519, 3.399, 3.178], [-3.038, 9.527, 3.178], [1.519, 3.399, 3.178], [0.0, 7.636, 3.866], [-1.519, 1.509, 3.866], [-3.038, 7.636, 3.866], [-6.076, 7.636, 3.866], [0.0, 5.727, 4.196], [3.038, 5.727, 4.196], [-3.038, 5.727, 4.196], [-6.076, 5.727, 4.196], [-4.557, 4.734, 4.484], [-1.519, 4.734, 4.484], [-3.038, 10.861, 4.484], [1.519, 4.734, 4.484], [0.004, 1.869, 5.049], [-4.542, 7.96, 5.094], [1.506, 8.01, 5.049], [-1.52, 8.013, 5.059], [-4.571, 4.33, 6.312], [-1.528, 4.238, 6.244], [-3.035, 10.404, 6.284], [1.529, 4.239, 6.256], [0.001, 1.388, 6.798], [1.503, 7.532, 6.796], [-1.51, 7.591, 6.814], [-4.536, 7.522, 6.868], [3.022, 6.535, 7.113], [-6.07, 6.556, 7.213], [-0.024, 6.536, 7.185], [-2.988, 6.567, 7.319], [0.009, 4.571, 7.345], [-3.037, 4.59, 7.39], [3.029, 4.631, 7.39], [-1.537, 10.786, 7.445], [0.03, 2.713, 8.126], [-3.068, 2.726, 8.137], [-4.556, 8.892, 8.189], [-1.523, 8.914, 8.185], [-1.526, 4.683, 8.72], [1.466, 4.818, 8.804], [-3.024, 10.966, 8.845], [-4.487, 4.848, 9.036], [0.03, 9.136, 9.527], [-3.125, 9.156, 9.56], [1.48, 2.911, 9.576], [-1.455, 2.902, 9.577], [-1.596, 6.174, 9.666], [3.086, 7.123, 9.78], [-0.092, 7.25, 9.874], [1.475, 6.247, 9.928], [-5.973, 7.147, 10.025], [-7.527, 6.208, 10.091], [-3.03, 7.268, 10.167], [-4.538, 6.051, 10.576], [0.013, 3.209, 10.745], [-4.672, 9.592, 10.777], [-2.971, 2.985, 10.811], [-1.685, 9.355, 10.876], [-1.367, 5.688, 11.456], [-3.117, 11.559, 11.799], [1.644, 6.135, 11.816], [-1.752, 7.523, 12.083], [2.731, 4.53, 12.46], [1.617, 8.081, 12.562], [-1.588, 10.544, 12.715], [-0.252, 8.706, 12.746], [-0.07, 3.099, 12.737], [-4.028, 6.106, 13.062], [-1.909, 4.716, 13.08], [-5.699, 7.812, 13.184], [-3.492, 8.556, 14.015], [-0.237, 0.889, 14.108], [0.156, 5.402, 14.243], [-3.869, 4.088, 14.453], [-1.484, 3.106, 15.282], [-3.4, 10.845, 15.295], [2.273, 6.228, 15.331], [1.574, 3.26, 15.355], [-2.269, 6.324, 15.421], [0.414, 7.769, 15.506], [-5.396, 6.179, 15.499], [-1.502, 9.342, 15.569], [-0.228, 0.866, 16.714], [-3.96, 3.909, 16.846], [-3.622, 8.555, 16.651], [0.218, 5.498, 16.753], [-5.684, 7.793, 17.981], [-1.877, 4.726, 18.01], [0.004, 3.184, 17.962], [-3.78, 6.262, 18.017], [-1.122, 7.771, 18.018], [2.683, 4.708, 17.947], [-1.893, 10.876, 18.062], [1.94, 7.787, 18.059], [0.216, 5.486, 19.29], [-3.589, 8.558, 19.28], [-0.156, 0.915, 19.308], [-3.958, 3.956, 19.344], [2.3, 6.267, 20.566], [-1.508, 9.298, 20.619], [0.399, 7.783, 20.635], [-3.408, 10.842, 20.551], [-5.286, 6.221, 20.605], [-1.494, 3.204, 20.633], [1.534, 3.18, 20.538], [-2.259, 6.293, 20.58], [-3.94, 3.942, 21.888], [-0.19, 0.928, 21.861], [0.195, 5.473, 21.83], [-3.591, 8.511, 21.891]]}, "structure_relaxed_in_r2scan": {"lattice_angstrom": [[4.557, 6.128, 0.0], [-7.596, 6.128, 0.0], [2.058, -4.827, 38.628]], "species": ["Hf", "Zn", "Hf", "Zn", "Hf", "Zn", "Hf", "Zn", "Zn", "Zn", "Zn", "Zn", "O", "Zn", "Zn", "Hf", "Hf", "Zn", "Hf", "Hf", "O", "O", "O", "O", "O", "O", "O", "O", "Ga", "Ga", "Ga", "O", "Ga", "O", "O", "O", "Ga", "Ga", "Ga", "Ga", "O", "O", "O", "O", "O", "O", "O", "O", "Ga", "Ga", "Ga", "Ga", "O", "O", "O", "O", "Ga", "Ga", "Ga", "Ga", "O", "O", "O", "O", "O", "O", "O", "O", "Ga", "Ga", "Ga", "Ga", "O", "O", "O", "O", "Ga", "Ga", "Ga", "Ga", "O", "O", "O", "O", "O", "O", "O", "O", "Ga", "Ga", "Ga", "Ga", "O", "O", "O", "O", "Ga", "Ga", "Ga", "Ga", "O", "O", "O", "O", "O", "O", "O", "O", "Ga", "Ga", "Ga", "Ga", "O", "O", "O", "O", "Ga", "Ga", "Ga", "Ga", "O", "O", "O", "O", "O", "O", "O", "O", "Ga", "Ga", "Ga", "Ga", "O", "O", "O", "O", "Ga", "Ga", "Ga", "Ga", "O", "O", "O", "O", "O", "O", "O", "O", "Ga", "Ga", "Ga", "Ga", "O", "O", "O", "O", "Ga", "Ga", "Ga", "Ga", "O", "O", "O", "O", "O", "O", "O", "O", "Ga", "Ga", "Ga", "Ga", "Ga", "O", "O", "Ga", "O", "Ga", "O", "Ga", "O", "O", "O", "O", "O", "O", "O", "Hf", "Hf", "Hf", "Hf", "O", "Zn", "Zn", "Zn", "Zn", "Zn", "Zn", "Zn", "Zn", "Hf", "Zn", "Zn", "Hf", "Hf", "Zn", "Hf", "Zn", "Zn", "Zn", "Zn", "Zn", "Zn", "Zn", "Zn", "Zn", "Hf", "Hf", "Hf", "Hf", "Zn", "Zn", "Zn", "Zn", "Zn", "Zn", "Zn", "Zn", "Hf", "Hf", "Hf", "Hf", "Zn", "Zn", "Zn", "Zn"], "cartesian_positions_angstrom": [[-4.014, 3.366, -15.613], [-3.938, 9.627, -15.457], [-0.99, 3.471, -15.465], [-0.144, 6.516, -15.509], [-0.131, 0.227, -15.293], [1.726, 4.944, -15.382], [-4.661, 6.555, -15.252], [-2.051, 8.071, -15.362], [1.414, 2.745, -14.222], [-2.174, 5.818, -14.24], [-1.784, 10.282, -14.146], [1.865, 7.223, -14.123], [-4.917, 7.331, -13.304], [-0.626, 1.87, -13.163], [-2.789, 3.698, -13.156], [-0.243, 7.889, -12.676], [-0.07, 4.818, -12.748], [-6.413, 6.218, -12.624], [3.153, 5.125, -12.595], [-3.212, 7.674, -12.414], [0.16, 9.661, -11.854], [-3.319, 9.669, -11.812], [1.53, 4.122, -11.709], [-1.444, 3.906, -11.635], [-0.06, 6.448, -11.0], [-3.098, 6.466, -10.781], [3.074, 6.118, -10.747], [-6.091, 6.127, -10.677], [0.03, 9.484, -10.053], [1.484, 3.311, -10.068], [-1.532, 3.255, -9.968], [-1.533, 8.498, -9.924], [-3.08, 9.474, -9.978], [0.004, 2.277, -9.868], [-4.612, 8.454, -9.813], [1.516, 8.404, -9.774], [-1.545, 6.568, -9.608], [0.008, 0.388, -9.568], [-4.612, 6.538, -9.548], [1.507, 6.511, -9.673], [1.454, 4.714, -8.844], [-1.535, 4.722, -8.836], [-4.519, 4.693, -8.806], [-3.054, 10.811, -8.757], [-0.038, 6.752, -8.192], [-3.046, 6.76, -8.127], [3.043, 6.732, -8.129], [-6.076, 6.73, -8.086], [-0.014, 4.895, -7.424], [-3.034, 4.891, -7.4], [-1.522, 11.011, -7.37], [3.023, 4.902, -7.387], [-0.014, 2.961, -7.127], [-1.52, 9.083, -7.128], [-4.569, 9.102, -7.099], [-3.035, 2.958, -7.095], [0.001, 8.07, -6.84], [-3.048, 8.088, -6.813], [-6.087, 8.092, -6.809], [-1.523, 1.938, -6.816], [-3.046, 11.361, -6.239], [-4.553, 5.226, -6.248], [1.499, 5.238, -6.257], [-1.518, 5.234, -6.255], [-0.002, 7.632, -5.048], [-1.518, 1.498, -5.032], [-3.04, 7.633, -5.034], [-6.078, 7.634, -5.031], [-3.038, 10.878, -4.484], [-4.557, 4.751, -4.484], [1.519, 4.751, -4.484], [-1.519, 4.751, -4.484], [0.0, 3.757, -4.196], [-4.557, 9.885, -4.196], [-3.038, 3.757, -4.196], [-1.519, 9.885, -4.196], [0.0, 1.848, -3.866], [-4.557, 7.976, -3.866], [1.519, 7.976, -3.866], [-1.519, 7.976, -3.866], [-3.038, 12.213, -3.178], [-4.557, 6.085, -3.178], [1.519, 6.085, -3.178], [-1.519, 6.085, -3.178], [0.0, 8.141, -2.462], [-1.519, 2.013, -2.462], [-3.038, 8.141, -2.462], [-6.076, 8.141, -2.462], [0.0, 6.251, -1.775], [3.038, 6.251, -1.775], [-3.038, 6.251, -1.775], [-6.076, 6.251, -1.775], [0.0, 4.341, -1.445], [3.038, 4.341, -1.445], [-3.038, 4.341, -1.445], [-1.519, 10.469, -1.445], [0.0, 9.476, -1.156], [-1.519, 3.348, -1.156], [-3.038, 9.476, -1.156], [1.519, 3.348, -1.156], [0.0, 0.476, -0.616], [-4.557, 6.604, -0.616], [1.519, 6.604, -0.616], [-1.519, 6.604, -0.616], [0.0, 9.008, 0.616], [-1.519, 2.88, 0.616], [-3.038, 9.008, 0.616], [1.519, 2.88, 0.616], [0.0, 0.008, 1.156], [-4.557, 6.136, 1.156], [1.519, 6.136, 1.156], [-1.519, 6.136, 1.156], [0.0, 5.143, 1.445], [3.038, 5.143, 1.445], [-3.038, 5.143, 1.445], [-6.076, 5.143, 1.445], [0.0, 3.233, 1.775], [-4.557, 9.361, 1.775], [-3.038, 3.233, 1.775], [-1.519, 9.361, 1.775], [0.0, 1.343, 2.462], [-4.557, 7.471, 2.462], [1.519, 7.471, 2.462], [-1.519, 7.471, 2.462], [0.0, 9.527, 3.178], [-1.519, 3.399, 3.178], [-3.038, 9.527, 3.178], [1.519, 3.399, 3.178], [0.0, 7.636, 3.866], [-1.519, 1.509, 3.866], [-3.038, 7.636, 3.866], [-6.076, 7.636, 3.866], [0.0, 5.727, 4.196], [3.038, 5.727, 4.196], [-3.038, 5.727, 4.196], [-6.076, 5.727, 4.196], [-4.557, 4.734, 4.484], [-1.519, 4.734, 4.484], [-3.038, 10.861, 4.484], [1.519, 4.734, 4.484], [0.003, 1.855, 5.022], [-4.548, 7.952, 5.059], [1.511, 7.996, 5.02], [-1.522, 7.992, 5.028], [-4.568, 4.298, 6.275], [-1.532, 4.24, 6.23], [-3.028, 10.39, 6.256], [1.535, 4.229, 6.235], [-0.001, 1.385, 6.797], [1.508, 7.531, 6.797], [-1.513, 7.57, 6.81], [-4.546, 7.519, 6.86], [3.026, 6.516, 7.034], [-6.074, 6.532, 7.131], [-0.016, 6.516, 7.069], [-3.008, 6.549, 7.219], [0.009, 4.57, 7.351], [-3.054, 4.582, 7.412], [3.041, 4.614, 7.398], [-1.518, 10.754, 7.458], [0.032, 2.725, 8.086], [-3.048, 2.726, 8.104], [-4.549, 8.878, 8.158], [-1.529, 8.885, 8.144], [-1.534, 4.709, 8.72], [1.479, 4.819, 8.769], [-3.025, 10.943, 8.8], [-4.509, 4.807, 8.949], [0.009, 9.112, 9.582], [-3.124, 9.126, 9.58], [1.482, 2.911, 9.581], [-1.473, 2.894, 9.574], [-1.551, 6.15, 9.766], [3.114, 7.114, 9.691], [-0.041, 7.204, 9.744], [1.518, 6.241, 9.931], [-5.971, 7.144, 9.94], [-7.514, 6.197, 10.054], [-3.023, 7.232, 10.148], [-4.544, 6.046, 10.561], [-0.0, 3.198, 10.714], [-4.674, 9.598, 10.729], [-2.968, 2.934, 10.794], [-1.634, 9.313, 10.812], [-1.292, 5.719, 11.521], [-3.069, 11.539, 11.72], [1.714, 6.12, 11.779], [-1.741, 7.541, 12.215], [2.79, 4.516, 12.482], [1.587, 8.05, 12.624], [-1.603, 10.553, 12.732], [-0.24, 8.812, 12.713], [-0.054, 3.122, 12.725], [-4.031, 6.133, 13.068], [-1.935, 4.697, 13.067], [-5.687, 7.823, 13.155], [-3.489, 8.609, 14.006], [-0.216, 0.856, 14.097], [0.152, 5.478, 14.171], [-3.894, 4.077, 14.443], [-1.513, 3.07, 15.223], [-3.414, 10.84, 15.292], [2.267, 6.22, 15.282], [1.532, 3.278, 15.3], [-2.264, 6.344, 15.386], [0.399, 7.764, 15.507], [-5.414, 6.155, 15.483], [-1.524, 9.315, 15.574], [-0.225, 0.858, 16.707], [-3.987, 3.903, 16.841], [-3.651, 8.556, 16.652], [0.194, 5.467, 16.724], [-5.695, 7.796, 17.961], [-1.893, 4.726, 18.027], [-0.005, 3.185, 17.948], [-3.795, 6.265, 18.014], [-1.116, 7.756, 18.035], [2.636, 4.673, 17.957], [-1.949, 10.903, 18.067], [1.981, 7.782, 18.041], [0.204, 5.48, 19.299], [-3.585, 8.564, 19.285], [-0.146, 0.947, 19.326], [-3.991, 3.936, 19.34], [2.292, 6.284, 20.579], [-1.517, 9.316, 20.624], [0.388, 7.783, 20.656], [-3.422, 10.861, 20.583], [-5.294, 6.162, 20.604], [-1.541, 3.26, 20.612], [1.534, 3.151, 20.527], [-2.278, 6.363, 20.632], [-3.985, 3.904, 21.939], [-0.182, 0.96, 21.856], [0.164, 5.46, 21.834], [-3.574, 8.544, 21.917]]}}], "notes_on_the_results": {"notes": ["in cell 1 one or more of the contact's atoms have at least four O neighbours, as in their oxide, which the mixed layer's thickness can miss; the barrier is that of this reacted interface", "in cell 1 the two interfaces together hold much more O than the semiconductor's formula gives, as the search could add and remove atoms; a real contact with less O to draw on could have another barrier", "at electron barriers under 0.31 eV the Fermi level is inside r²SCAN's own conduction band, whose electrons may hold the barrier up", "a negative interface energy may mean that the two crystals gain by reacting, or may come from where a free chemical potential was put in its range. The barrier is that of the arrangements found, and another search could give a different one", "the search could add or remove atoms at the chemical potentials given, as if from a reservoir, and the interface energy includes what that gained; had the two crystals been their only source, with pure elements left over, the same cells would give 0.10 J/m², or less if those elements reacted in turn", "the valence edge is the highest level on the k-mesh, without spin–orbit coupling, so the gap and the hole barrier may be a little over this method's converged values"]}, "run_times": ["structure search with the learned potential PET-MAD (236 atoms): 1,308 s on 16 vCPUs (AMD EPYC).", "r²SCAN relaxation (236 atoms): 683 s on 16 vCPUs (AMD EPYC).", "r²SCAN single point (236 atoms): 2,112 s on 60 vCPUs (Intel Xeon)."]}